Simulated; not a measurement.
{"formula": "NaCaPS4", "space_group": "P2_1/m", "property": "Bader charges", "method": {"name": "r²SCAN, with Bader's analysis of the density", "program": "our DFT code", "known_error": "In our tests on over 100 crystals, our DFT code's and VASP's mean charges of an element differed by 0.01 e in the median, and by about 0.3 e at most, in perchlorates, where our DFT code's match a calculation with all the electrons."}, "notes": ["A Bader charge is not an oxidation state: in a salt it's usually smaller, and in an alloy it also counts how the atoms share the space.", "Our own script averages the atoms' charges, and gives any maximum of the density on a bond between two like atoms of a non-metal or metalloid to those atoms.", "The remaining notes are on the crystal's structure and ground state.", "The gap in r²SCAN is typically 20 to 30% too narrow, by our tests."], "values": {"mean_charges_e": {"Na": 0.89, "Ca": 1.55, "P": 1.63, "S": -1.02}, "mean_basin_volumes_Å3": {"Na": 10.6, "Ca": 13.7, "P": 9.7, "S": 32.0}}, "structure": {"cell": {"a": 6.461, "b": 6.564, "c": 7.938, "beta": 105.6}, "sites": [["Na", "2e", 0.2316, 0.25, 0.052], ["Ca", "2e", 0.2309, 0.25, 0.553], ["P", "2e", 0.7759, 0.25, 0.6937], ["S", "2e", 0.5816, 0.25, 0.8559], ["S", "2e", 0.6107, 0.25, 0.4358], ["S", "4f", 0.0185, 0.5051, 0.2579]], "relaxed_in": "r²SCAN", "starting_structure": "a calculated one from the Alexandria database"}, "ground_state": {"method": "r²SCAN", "program": "our DFT code", "energy_above_hull_meV_per_atom": 0, "magnetic_order": "none"}, "run_times": {"this_property": ["Our DFT code, r²SCAN single point with Bader charges (14 atoms, 120 k-points): 12 s on 4 vCPUs (AMD EPYC)."]}}